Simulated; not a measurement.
{"formula": "Cu2GeS3", "space_group": "Cmc2_1", "property": "effective masses", "method": {"name": "r²SCAN without spin–orbit coupling or phonons, as the bare bands' conductivity masses, averaged over each edge's carriers at 300 K", "program": "The DFT code and BoltzTraP2 26.3.1"}, "notes": ["A carrier's mass is the harmonic mean over directions.", "The distance to the next band is the least at one k-point, among the states within 0.1 eV of the edge.", "The remaining notes are on the crystal's structure and ground state.", "r²SCAN puts Cu's and Ag's filled d levels too high, so such a compound's gap is typically 0.6 to 1.1 eV too narrow, and can close."], "caution": "Some of these results are doubtful; see the notes after them.", "structure": {"cell": {"a": 11.091, "b": 6.436, "c": 6.15}, "sites": [["Cu", "8b", 0.1643, 0.1651, 0], ["Ge", "4a", 0, 0.3259, 0.476], ["S", "4a", 0, 0.333, 0.8579], ["S", "8b", 0.1668, 0.1692, 0.3702]], "relaxed_in": "r²SCAN", "starting_structure": "a calculated one from the Open Quantum Materials Database"}, "values": {"electron_mass_mₑ": 0.18, "electron_masses_by_direction_mₑ": {"along c": 0.13, "along a": 0.22, "along b": 0.25}, "electron_density_of_states_mass_mₑ": 0.17, "effective_density_of_conduction_states_at_300_K_per_cm3": 1.8e+18, "conduction_bottom_at": "Γ", "distance_to_the_next_conduction_band_eV": 0.56, "hole_mass_mₑ": 1.3, "hole_masses_by_direction_mₑ": {"along c": 0.95, "along b": 1.3, "along a": 2.0}, "hole_density_of_states_mass_mₑ": 2.8, "effective_density_of_valence_states_at_300_K_per_cm3": 1.2e+20, "valence_top_at": "Γ", "distance_to_the_next_valence_band_eV": 0.0}, "ground_state": {"method": "r²SCAN", "program": "dft", "energy_above_hull_meV_per_atom": 16, "magnetic_order": "none"}, "notes_on_the_results": {"notes": ["The gap of these bands, 0.70 eV, is well under HSE06's with spin–orbit coupling, 1.47, so a light band's mass is probably too light.", "The remaining notes are on the crystal's structure and ground state.", "Another structure of this formula, one from the Materials Project in space group Cc, lies 7 meV per atom below the crystal."], "on_the_method": {"known_error": "These bands' gap is far from HSE06's, which our tests don't cover, and a light band's mass can then be off by a factor of two or more."}}, "run_times": {"this_property": ["r²SCAN single point with band energies, 2 runs (12 atoms, 5×5×5 k-mesh): 14 s (bands at 1 k-point) and 32 s (bands at 48 k-points) on 4 vCPUs (AMD EPYC).", "r²SCAN single point with band energies, 5 runs (12 atoms, 5×5×5 k-mesh): from 14 s (bands at 163 k-points) to 32 s (bands at 320 k-points) on 16 vCPUs (AMD EPYC), summing to 1.7 min.", "BoltzTraP2, band interpolation and Boltzmann transport (12 atoms, 6 bands, 682 irreducible k-points): 23 s on 4 vCPUs (AMD EPYC).", "Together these used 32 vCPU-minutes."]}}